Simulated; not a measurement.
{"title": "the first reaction of H₂O₂ near the Si–Si back bond of (*Si)₂(*SiH)SiH, on Si(100)-(2×1), with one H on each dimer atom (strained by -2%)", "sort": "an etchant's first reaction at a bond", "process": "chemical etching, by neutral molecules or atoms in a vacuum, with no ions, light or solvent", "equation": "the surface + H₂O₂(g) → H₂O (near the surface, with no covalent bond to it) + O (on its neighbour Si41 and a further Si46), with the surface's Si35–Si46 parted", "notation": "A star marks an atom that is bound to the rest of the solid, a dot a dangling bond, and (g) one molecule or atom in the gas.", "surface": "Si(100)-(2×1), with one H on each dimer atom. The slab was compressed by 2% along both directions of its plane, and its held atoms kept their heights.", "molecules": ["H₂O₂, hydrogen peroxide"], "method": {"slab": "The slab was cut from the bulk crystal, with 7 atomic layers and an H-capped back. The lowest 2 layers and their H are held. For this record DFT relaxed all but the 32 held atoms of the slab's 80 (Si₅₆H₂₄), in a periodic cell of 10.65 by 10.65 Å at 90° (1.14 nm²) that is 25 Å high. The cell's sides and the held atoms' places were set beforehand, with our DFT code, another plane-wave PAW code.", "dft": "Plane-wave PAW DFT in VASP 6.6.1, with a cutoff of 500 eV, a 2×2 mesh of k-points shifted from Γ by 0.5 and 0.5 of a step, Gaussian smearing of 0.01 eV and a dipole correction. Each gas is one molecule in a box, at the same cutoff. The PAW datasets are VASP's H_GW, O_GW_new and Si, whose projectors are applied in real space on slabs. Structures were converged on r²SCAN+rVV10's own forces, to 0.03 eV/Å unless a doubt says otherwise, by our optimiser, in which a learned potential only chooses the next point. Each energy is then a single point from a fresh start, with its total moment held at a whole number. Where a closed shell on a slab had orbitals that polarise easily, or a narrow gap, a start with opposed moments was tried too, and a triplet if that won, if the gap was narrow or, in r²SCAN+rVV10, if one atom had filled and empty levels close together. A molecule with a small gap was tried at other total moments. Other methods began from r²SCAN+rVV10's moments, and on a slab kept an open shell's total. The lowest state is given, and that search can miss a lower one. The values in HSE06-D3(BJ), rev-vdW-DF2 and RPBE are such single points on r²SCAN+rVV10's structures, and not those methods' own minima or saddles. RPBE has no dispersion term, so can put a state that dispersion binds, as it does a large adsorbed molecule, far too high. Short launches in RPBE start each run, seed its spins, and print the charges of r²SCAN+rVV10's orbitals, which they then hold still. Their energies and forces, of which VASP can warn, aren't used. HSE06's exact exchange is on VASP's coarser grid (PRECFOCK = Fast), which by an estimate puts about 1% of such cases off by 0.02 to 0.05 eV, or over 10% of a small value.", "search": "Paths were searched with the potential PET-MAD (PET-MAD-S 1.6, learned from r²SCAN without spin), with D3(BJ) added. From 5 choices of reacting atoms it relaxed 111 poses with the bonds half made, tried to climb from 19 of them to saddles, and drove the bonds from 10 other starts, and found 15 paths, repeats included. The choices were of these sorts: end on; side on. 5 of the lowest paths were then tried in DFT. The record gives one that runs downhill from the gas if there is one, and otherwise the lowest, preferring those without side reactions. Each saddle has a negative curvature in DFT, and was followed down on both sides. A lower path, or another reaction altogether, may exist. Any barrier between the gas and the path's start wasn't searched for in DFT. Beside those counts, a second search from 40 new starts, with another learned potential, offered DFT no further path. Paths that begin after some other reaction were refused.", "zero_point_terms": "They are harmonic, from the vibrations of 14 atoms at and around the reacting bonds, with all the others held. DFT's are from central differences of 0.03 Å, which soften the turning of an X–H, so that a free H₂'s or HF's reads up to about 200i cm⁻¹. "}, "known_errors": ["Where 17 saddles from the same search were set against experiments, mostly for small molecules on silicon and metals, r²SCAN+rVV10's energy from the gas was off by 0.38 eV on average (70% of their mean size), and too low in 16. Against seven measured activation energies of eliminations from silanes, halodisilanes and germanes in the gas, r²SCAN+rVV10 with zero-point terms was off by 0.18 eV on average (8%), and missed our mark on the changes between like reactions (0.28 eV off, or about 100% of their mean size). On those molecules ωB97M-V (7%) and CCSD(T) (5%) met our marks. The highest step of one atom's removal didn't predict the measured activation energies of eight whole etches of Si and SiO₂, and missed our mark. Three of those, all by halogens or their atoms, had a stage for which no path to a stable product was found, and the other five were off by 0.8 eV on average (about 80%). These checks, and any counts of repeated searches, are from calculations in our DFT code, another code. The quickest 26 of 28 steps that were searched afresh in both codes had the same sort of outcome, though in one a search found only a part of the path. Their r²SCAN+rVV10 barriers and other energies differed by a mean 0.018 eV (under 2%), and by at most 0.05 eV but for two reaction energies (0.13 and 0.28 eV), whose searches probably found different products. The other 2 weren't compared.", "In a random 44 steps with a whole barrier, a harder search from another seed moved that by a mean 0.04 eV (3%), and lowered no highest saddle by over 0.05 eV, but in two it found only a barrier 0.3 or 0.5 eV (5 or 48%) higher. Of eight with a partial or stray path, it lowered one by 1.05 eV (75% of those barriers' mean). Of 11 with no barrier, it gave a saddle in one. ", "Energies are electronic ones, extrapolated to no smearing, with no zero-point, thermal or entropy terms and no spin–orbit coupling. They hold for this slab and coverage, and the slab's size wasn't varied for this case.", "Only this bond was searched, so the etchant may react more easily at another. "], "doubts": ["This is the flat monohydride, whereas a wafer that was last cleaned in HF is rougher and richer in H.", "Some of these results are doubtful; see the notes after them."], "reacting_bonds": {"mechanism_searched": "A search for the cleavage of just this bond found no path from the whole etchant and surface. So this one asked only for one O–O bond's parting beside it, and the equation tells what followed.", "how_the_search_began": "side on", "bonds_to_break": ["O81–O82"], "pairs_that_the_search_drew_together": ["Si49–O81", "Si41–O82"], "bonds_free_to_break_or_stay": ["Si49–Si41"]}, "outcome": "One saddle was found on the path.", "values": [{"quantity": "barrier", "definition": "The energy of the saddle less that of the path's start.", "eV": {"r²SCAN+rVV10": 0.79, "HSE06-D3(BJ)": 1.21, "rev-vdW-DF2": 0.59, "RPBE": 0.82}, "agreement": "The slab's 3 methods with dispersion span 0.62 eV, or 78% of r²SCAN+rVV10's value.", "zero_point_term_to_add_eV": {"r²SCAN+rVV10": -0.08}}, {"quantity": "saddle's energy from the gas", "definition": "The energy of the saddle less that of the reactants apart. It's negative where the saddle lies below the gas's level.", "eV": {"r²SCAN+rVV10": 0.52, "HSE06-D3(BJ)": 0.97, "rev-vdW-DF2": 0.34, "RPBE": 0.98}, "agreement": "The slab's 3 methods with dispersion agree on the sign, and span 0.63 eV, or 121% of r²SCAN+rVV10's value. RPBE, without dispersion, has the same sign as r²SCAN+rVV10.", "zero_point_term_to_add_eV": {"r²SCAN+rVV10": -0.04}}, {"quantity": "reverse barrier", "definition": "The energy of the saddle less that of the path's end.", "eV": {"r²SCAN+rVV10": 2.9, "HSE06-D3(BJ)": 3.05, "rev-vdW-DF2": 2.8, "RPBE": 2.95}, "agreement": "The slab's 3 methods with dispersion span 0.25 eV, or 9% of r²SCAN+rVV10's value.", "zero_point_term_to_add_eV": {"r²SCAN+rVV10": -0.02}}, {"quantity": "largest rise", "definition": "Each method's own largest rise from one state to a later one, between the reactants and the products, among the states that it calculated. In r²SCAN+rVV10 it's from the path's start to the saddle.", "eV": {"r²SCAN+rVV10": 0.79, "HSE06-D3(BJ)": 1.21, "rev-vdW-DF2": 0.59, "RPBE": 0.98}, "agreement": "The slab's 3 methods with dispersion span 0.62 eV, or 78% of r²SCAN+rVV10's value.", "zero_point_term_to_add_eV": {"r²SCAN+rVV10": -0.08}}, {"quantity": "adsorption energy", "definition": "The energy of the path's start less that of the reactants apart. It's negative where the gas binds, before it reacts. Only places near the reacting sites were searched.", "eV": {"r²SCAN+rVV10": -0.27, "HSE06-D3(BJ)": -0.24, "rev-vdW-DF2": -0.25, "RPBE": 0.17}, "agreement": "The slab's 3 methods with dispersion agree on the sign, and span 0.03 eV, or 11% of r²SCAN+rVV10's value. RPBE, without dispersion, has the opposite sign to r²SCAN+rVV10.", "zero_point_term_to_add_eV": {"r²SCAN+rVV10": 0.04}}, {"quantity": "reaction energy", "definition": "The energy of the path's end less that of the reactants apart. It's negative where the step releases energy. The product is the minimum in which this path ends, and may not be the lowest.", "eV": {"r²SCAN+rVV10": -2.39, "HSE06-D3(BJ)": -2.08, "rev-vdW-DF2": -2.46, "RPBE": -1.97}, "agreement": "The slab's 3 methods with dispersion agree on the sign, and span 0.38 eV, or 16% of r²SCAN+rVV10's value. RPBE, without dispersion, has the same sign as r²SCAN+rVV10.", "zero_point_term_to_add_eV": {"r²SCAN+rVV10": -0.02}}], "rate_constants": {"about": "log₁₀ of rates in s⁻¹ over one saddle at one site, by harmonic transition-state theory. Each takes its method's energies, and r²SCAN+rVV10's quantum vibrations of the atoms that the zero-point terms cover, with those under 50 cm⁻¹ raised to that. The spread is that of the methods with dispersion. It isn't the whole error, since tunnelling, other paths, anharmonic motion and the other atoms' entropy are left out. None is given where a barrier is too low for the theory, or from a molecule that the method binds by under 3kT. They haven't been checked against measurements, and aren't rates of growth or etching.", "tables": [{"of": "From the gas over the saddle. It's for a free site and an ideal gas at 1 Torr, and holds while adsorbed molecules mostly desorb again. None is given where they would mostly fill the site. ", "rates": [{"celsius": 25, "log10_per_second": {"r²SCAN+rVV10": -6.1, "HSE06-D3(BJ)": -13.8, "rev-vdW-DF2": -3.2, "RPBE": -14.0}, "spread_in_decades": 10.6}, {"celsius": 250, "log10_per_second": {"r²SCAN+rVV10": -2.3, "HSE06-D3(BJ)": -6.7, "rev-vdW-DF2": -0.6, "RPBE": -6.8}, "spread_in_decades": 6.1}, {"celsius": 600, "log10_per_second": {"r²SCAN+rVV10": -0.1, "HSE06-D3(BJ)": -2.7, "rev-vdW-DF2": 0.9, "RPBE": -2.8}, "spread_in_decades": 3.6}]}, {"of": "From the path's start over the saddle. The molecule can desorb instead, so this doesn't rank gases by how readily they react. ", "rates": [{"celsius": 25, "log10_per_second": {"r²SCAN+rVV10": 0.0, "HSE06-D3(BJ)": -7.1, "rev-vdW-DF2": 3.4, "RPBE": null}, "spread_in_decades": 10.5}, {"celsius": 250, "log10_per_second": {"r²SCAN+rVV10": 5.3, "HSE06-D3(BJ)": 1.3, "rev-vdW-DF2": 7.2, "RPBE": null}, "spread_in_decades": 5.9}, {"celsius": 600, "log10_per_second": {"r²SCAN+rVV10": 8.2, "HSE06-D3(BJ)": null, "rev-vdW-DF2": null, "RPBE": null}}]}, {"of": "Backwards from the path's end over the saddle.", "rates": [{"celsius": 25, "log10_per_second": {"r²SCAN+rVV10": -37.0, "HSE06-D3(BJ)": -39.5, "rev-vdW-DF2": -35.2, "RPBE": -37.9}, "spread_in_decades": 4.3}, {"celsius": 250, "log10_per_second": {"r²SCAN+rVV10": -16.1, "HSE06-D3(BJ)": -17.5, "rev-vdW-DF2": -15.1, "RPBE": -16.6}, "spread_in_decades": 2.4}, {"celsius": 600, "log10_per_second": {"r²SCAN+rVV10": -5.0, "HSE06-D3(BJ)": -5.9, "rev-vdW-DF2": -4.4, "RPBE": -5.3}, "spread_in_decades": 1.5}]}]}, "states": {"about": "All of these are r²SCAN+rVV10's, unless a key names another method. An atom's number is its place in the cell, and a bonded neighbour is any atom within about 1.3 times the sum of the covalent radii, which at a saddle can be a mere contact. Energies count from the surface before the step, with any arriving gas far away. An imaginary wavenumber is from DFT's curvature along a direction that the optimiser's model gave, so its size is roughly a lower limit. Stiff vibrations are the harmonic ones above 1300 cm⁻¹, of the atoms around the reacting bonds alone. An atom's moment is that within its Voronoi cell. A slab's gap and edges are those of the whole thin slab at its k-points, surface states and underside included, so they aren't the material's own. Those points omit Γ, so they can overstate even the slab's gap, and serve only to compare states. Where a molecule has no bound empty level, its LUMO is a state of its box. The dipole is the whole cell's, and is positive where its positive end is on top. Bader's charges are left out where their basins were doubtful, and on a slab with covalent bonds between like atoms, where their signs can mislead. Hirshfeld's are on another scale, and are usually several times smaller. ", "in_order": [{"state": "the surface before the step", "is": "a minimum", "lengths_Å": {"Si49–Si41": 2.33}, "stiff_vibrations_per_cm": [2156, 2159, 2164], "bonded_neighbours_Å": {"Si41": "Si37 2.33, Si50 2.33, Si49 2.33, Si34 2.35", "Si49": "H73 1.49, Si48 2.33, Si41 2.33, Si52 2.40"}, "hirshfeld_charges_e": {"Si41": -0.01, "Si49": 0.07}, "gap_eV": {"r²SCAN+rVV10": 1.65, "HSE06-D3(BJ)": 2.11}, "band_edges_from_the_vacuum_eV": {"r²SCAN+rVV10": {"highest_filled": -5.05, "lowest_empty": -3.39}, "HSE06-D3(BJ)": {"highest_filled": -5.29, "lowest_empty": -3.18}}, "dipole_e_Å": 0.04}, {"state": "the arriving gas", "is": "a molecule of H₂O₂", "lengths_Å": {"O81–O82": 1.45}, "stiff_vibrations_per_cm": [1326, 1430, 3721, 3733], "bonded_neighbours_Å": {"O81": "H83 0.97, O82 1.45", "O82": "H84 0.97, O81 1.45"}, "hirshfeld_charges_e": {"O81": -0.16, "O82": -0.16}, "homo_lumo_gap_eV": {"r²SCAN+rVV10": 5.91, "HSE06-D3(BJ)": 7.35}}, {"state": "the path's start", "is": "a minimum", "energy_eV": -0.27, "lengths_Å": {"O81–O82": 1.45, "Si49–O81": 4.62, "Si41–O82": 3.31, "Si49–Si41": 2.33}, "stiff_vibrations_per_cm": [1354, 1412, 2156, 2178, 2188, 3624, 3642], "bonded_neighbours_Å": {"Si41": "Si50 2.33, Si49 2.33, Si37 2.34, Si34 2.35", "Si49": "H73 1.49, Si41 2.33, Si48 2.33, Si52 2.40", "O81": "H83 0.97, O82 1.45", "O82": "H84 0.97, O81 1.45"}, "hirshfeld_charges_e": {"Si41": 0.0, "Si49": 0.07, "O81": -0.14, "O82": -0.12}, "gap_eV": {"r²SCAN+rVV10": 1.66, "HSE06-D3(BJ)": 2.11}, "dipole_e_Å": -0.01}, {"state": "the saddle", "is": "a saddle", "energy_eV": 0.52, "lengths_Å": {"O81–O82": 1.78, "Si49–O81": 3.45, "Si41–O82": 3.12, "Si49–Si41": 2.33}, "imaginary_wavenumber_per_cm": 637, "stiff_vibrations_per_cm": [2158, 2192, 2196, 3662, 3707], "bonded_neighbours_Å": {"Si41": "Si49 2.33, Si50 2.34, Si37 2.34, Si34 2.36", "Si49": "H73 1.49, Si41 2.33, Si48 2.34, Si52 2.40", "O81": "H83 0.97", "O82": "H84 0.97, Si46 2.05"}, "hirshfeld_charges_e": {"Si41": 0.01, "Si49": 0.08, "O81": -0.2, "O82": -0.14}, "moments_muB": {"cell": 0.0, "O81": 0.24}, "gap_eV": {"r²SCAN+rVV10": 0.55, "HSE06-D3(BJ)": 0.92}, "dipole_e_Å": -0.02, "other_bonds_since_the_reactants": "Si46–O82 formed"}, {"state": "the path's end", "is": "a minimum", "energy_eV": -2.39, "lengths_Å": {"O81–O82": 2.86, "Si49–O81": 3.89, "Si41–O82": 1.71, "Si49–Si41": 2.35}, "stiff_vibrations_per_cm": [1639, 2152, 2162, 2168, 3629, 3839], "bonded_neighbours_Å": {"Si41": "O82 1.71, Si49 2.35, Si50 2.35, Si34 2.49, Si37 2.91", "Si49": "H73 1.49, Si48 2.34, Si41 2.35, Si52 2.39", "O81": "H83 0.96, H84 0.97", "O82": "Si46 1.71, Si41 1.71"}, "hirshfeld_charges_e": {"Si41": 0.13, "Si49": 0.07, "O81": -0.32, "O82": -0.29}, "moments_muB": {"cell": 0.0, "Si35": 0.22, "Si37": -0.21}, "gap_eV": {"r²SCAN+rVV10": 0.33, "HSE06-D3(BJ)": 0.73}, "dipole_e_Å": -0.34, "other_bonds_since_the_reactants": "Si46–O82 and O81–H84 formed, and Si35–Si46 and O82–H84 parted"}]}, "structures": {"about": "Positions in Å of the reacting groups and the atoms that hold them, with the vacuum along +z. The minima and saddles are r²SCAN+rVV10's. The slab is periodic in its plane, so two bonded atoms may be printed a cell apart.", "the path's start": "Si34 2.67 7.99 12.55; Si37 5.32 5.33 12.31; Si41 4.07 6.59 13.83; Si46 1.27 9.39 13.81; Si48 1.41 3.93 13.79; Si49 3.15 4.83 15.06; Si50 5.82 7.51 15.07; Si52 4.85 3.14 15.04; H73 2.74 5.18 16.45; O81 3.16 8.57 17.77; O82 2.73 8.01 16.51; H83 3.19 9.52 17.54; H84 1.79 7.86 16.69", "the saddle": "Si34 2.67 8.01 12.56; Si37 5.32 5.33 12.31; Si41 4.08 6.60 13.84; Si46 1.35 9.29 14.06; Si48 1.41 3.95 13.79; Si49 3.16 4.85 15.07; Si50 5.85 7.51 15.05; Si52 4.85 3.15 15.04; H73 2.74 5.19 16.45; O81 3.18 7.79 16.87; O82 1.97 8.09 15.60; H83 3.42 8.73 16.95; H84 1.28 8.01 16.27", "the path's end": "Si34 2.65 8.00 12.37; Si37 5.20 5.46 12.37; Si41 3.70 6.95 14.37; Si46 1.63 9.03 14.37; Si48 1.41 3.93 13.80; Si49 3.10 4.81 15.16; Si50 5.84 7.55 15.15; Si52 4.83 3.16 15.05; H73 2.61 4.94 16.56; O81 2.96 7.43 18.03; O82 2.66 7.99 15.25; H83 3.37 8.18 18.47; H84 2.80 7.74 17.13"}, "notes_on_the_results": {"doubts": ["By the path's end, Si35–Si46 and O82–H84 parted too. The search didn't ask for that, and the energies include it.", "The single point of the path's end has a force of 0.13 eV/Å, where the run that made its structure had 0.02."]}, "run_times": ["r²SCAN+rVV10 relaxation in VASP, with the learned potential PET-MAD choosing the steps (80 atoms): 462 s on 16 vCPUs (AMD EPYC).", "r²SCAN+rVV10 single point in VASP, after a rough start in RPBE, 15 runs (80 to 84 atoms): 173 to 1,994 s each on 32 vCPUs (AMD EPYC, Intel Xeon).", "search for the step's paths with the learned potential PET-MAD and D3(BJ), 2 runs (84 atoms): 2,185 to 5,096 s each on 16 vCPUs (AMD EPYC).", "starts for a second search with the learned potential PET-MAD and D3(BJ), 2 runs (84 atoms): 250 to 265 s each on 8 vCPUs (AMD EPYC).", "searches for saddles and their ends with a learned potential, and not DFT, 2 runs (84 atoms): 38 to 194 s each on one shared H100.", "search for the lowest product with the learned potential PET-MAD and D3(BJ) (84 atoms): 353 s on 16 vCPUs (AMD EPYC).", "r²SCAN+rVV10 relaxation in VASP, with the learned potential PET-MAD choosing the steps, 8 runs (80 to 84 atoms): 217 to 2,407 s each on 32 vCPUs (AMD EPYC, Intel Xeon).", "r²SCAN+rVV10 relaxation of a molecule in VASP, with the learned potential PET-MAD choosing the steps (4 atoms): 272 s on 8 vCPUs (AMD EPYC).", "r²SCAN+rVV10 single point of a molecule in VASP, after a rough start in RPBE (4 atoms): 99 s on 8 vCPUs (AMD EPYC).", "rev-vdW-DF2 single point of a molecule in VASP, after a rough start in RPBE (4 atoms): 37 s on 8 vCPUs (AMD EPYC).", "RPBE single point of a molecule in VASP, after a rough start in RPBE (4 atoms): 22 s on 8 vCPUs (AMD EPYC).", "HSE06-D3(BJ) single point of a molecule in VASP, after a rough start in RPBE (4 atoms): 30 s on 8 vCPUs (AMD EPYC).", "rev-vdW-DF2 single point in VASP, after a rough start in RPBE, 5 runs (80 to 84 atoms): 160 to 1,789 s each on 16 vCPUs (AMD EPYC, Intel Xeon).", "RPBE single point in VASP, after a rough start in RPBE, 5 runs (80 to 84 atoms): 121 to 701 s each on 16 vCPUs (AMD EPYC, Intel Xeon).", "HSE06-D3(BJ) single point in VASP, after a rough start in RPBE, 5 runs (80 to 84 atoms): 921 to 10,257 s each on 32 vCPUs (AMD EPYC, Intel Xeon).", "r²SCAN+rVV10 force constants by finite differences in VASP, 6 runs (80 to 84 atoms): 2,397 to 11,418 s each on 32 vCPUs (AMD EPYC, Intel Xeon).", "r²SCAN+rVV10 force constants by finite differences in VASP (4 atoms): 442 s on 8 vCPUs (AMD EPYC).", "r²SCAN+rVV10 search for saddles and their ends in VASP, with the learned potential PET-MAD choosing the steps, 2 runs (84 atoms): 6,808 to 18,015 s each on 32 vCPUs (AMD EPYC).", "search for open lines to the bond with the learned potential PET-MAD and D3(BJ) (84 atoms): 753 s on 16 vCPUs (AMD EPYC).", "r²SCAN+rVV10 search for a direct attack in VASP, with the learned potential PET-MAD choosing the steps (84 atoms): 2,012 s on 32 vCPUs (AMD EPYC).", "search for an intact product with the learned potential PET-MAD and D3(BJ) (84 atoms): 564 s on 16 vCPUs (AMD EPYC)."]}